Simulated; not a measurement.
{"formula": "Rh2SnS3", "space_group": "P-3m1", "property": "relaxed structure and formation energy", "method": {"name": "r²SCAN", "program": "dft", "known_error": "On compounds other than oxides and halides in our tests, it missed measured formation enthalpies by 0.06 eV per atom and volumes by 1.6% on average. Its competing phases and elements may have used any of our builds. Put on one zero, their energies agreed within 0.13 meV per atom in nine of ten, but about one magnetic run in fifty ended in another state."}, "notes": ["A learned potential took the relaxation's first steps, and DFT finished it. No distortion of lower symmetry was looked for, except any that an order of spins or orbitals brings, so the crystal may be unstable against one.", "The values with spin–orbit coupling rest on a further run, with no atom moved. All the others leave it out.", "The hull is built from a list of measured and predicted phases of these elements, in the same method. Most of those were relaxed by a learned potential and then loosely by DFT, which in a few left the potential's cell as it was.", "In our tests the cohesive energies of 22 transition metals missed by 0.4 eV per atom on average, and a compound carries its elements' errors in proportion.", "The states at the Fermi level are averaged over about 0.1 eV.", "A label such as Rh1 counts that element's sites, in the structure's order.", "The formation energy is relative to fcc Rh, grey Sn and orthorhombic S₈.", "Our list of phases has no other structure of this formula, so none was compared."], "values": {"formation_energy_eV_per_atom": -0.53, "energy_above_hull_meV_per_atom": 101, "cohesive_energy_eV_per_atom": 4.36, "band_gap_eV": 0.0, "states_at_fermi_level_per_eV_per_atom": 0.16, "unenhanced_sommerfeld_coefficient_mJ_per_K2_per_mol_of_atoms": 0.37, "density_g_per_cm3": 6.5, "volume_Å3_per_atom": 17.91, "magnetic_order": "none", "formation_energy_with_spin_orbit_eV_per_atom": -0.528, "band_gap_with_spin_orbit_eV": 0.0, "states_at_fermi_level_with_spin_orbit_per_eV_per_atom": 0.15, "dimensions_of_bonding": 3, "is_polar": false, "nearest_neighbours_Å": {"Rh–S": 2.34, "Rh–Sn": 2.72}, "neighbours": {"Rh1": "6 S at 2.43 Å [RhS₆ octahedron, angles 83 to 97°]", "Rh2": "4 S at 2.34 Å and 2 Sn at 2.72 Å [RhS₄ square]", "Sn": "3 Rh at 2.72 Å and 3 S at 2.79 Å", "S": "3 Rh (2 at 2.34 and 1 at 2.43 Å) and 1 Sn at 2.79 Å"}, "shortest_distances_of_other_pairs_Å": {"Rh–Rh": 3.52}, "lowest_mixture_of_other_formulas": [{"formula": "Rh2S3", "space_group": "Pbcn", "share_of_atoms": 0.556, "formation_energy_eV_per_atom": -0.626, "structure_is_from": "the Materials Project"}, {"formula": "Rh2Sn3S3", "space_group": "R-3", "share_of_atoms": 0.444, "formation_energy_eV_per_atom": -0.637, "structure_is_from": "Alexandria"}], "energy_above_that_mixture_meV_per_atom": 101}, "structure": {"cell": {"a": 7.034, "c": 5.016}, "sites": [["Rh", "1a", 0, 0, 0], ["Rh", "3e", 0.5, 0, 0], ["Sn", "2d", "1/3", "2/3", 0.3613], ["S", "6i", 0.1727, 0.8273, 0.7574]], "relaxed_in": "r²SCAN", "before_relaxation": {"source": "a calculated one from the Alexandria database", "space_group": "P-3m1", "cell": {"a": 7.079, "c": 5.061}, "sites": [["Rh", "1a", 0, 0, 0], ["Rh", "3e", 0.5, 0, 0], ["Sn", "2d", "1/3", "2/3", 0.3614], ["S", "6i", 0.1722, 0.8278, 0.7592]]}}, "notes_on_the_results": {"notes": ["Through its 6 S, Rh1 shares edges with 6 Rh, and corners with 6 Sn. Through its 4 S, Rh2 shares edges with 2 Rh and 2 Sn, and corners with 4 Rh (Rh–S–Rh 98°). Through its 3 S, Sn shares edges with 3 Rh, and corners with 3 Rh.", "No lower state came from starting with parallel or opposed spins.", "It has no gap, as the valence and conduction bands overlap, by at least 0.36 eV.", "With spin–orbit coupling it has no gap, as the valence and conduction bands overlap by at least 0.31 eV. Without it there is none, as they overlap by at least 0.36 eV. The two overlaps come from different k-points, so a change in them needn't all be the coupling's."]}, "run_times": {"relaxation_and_ground_state": ["The learned potential PET-MAD, first guess at the structure, which DFT may not use (12 atoms): 12 s on 4 vCPUs (Intel Xeon).", "r²SCAN single point, 9 runs (12 atoms): from 12 s (180 k-points, light settings) to 38 s (480 k-points) on 4 vCPUs (Intel Xeon), summing to 3.0 min.", "r²SCAN single point, 3 runs (24 atoms, spin-polarised, light settings): from 19 s (100 k-points) to 29 s (90 k-points) on 16 vCPUs (Intel Xeon), summing to 69 s.", "r²SCAN relaxation (12 atoms, 243 k-points, 6 steps): 13 s on 16 vCPUs (Intel Xeon).", "r²SCAN single point with band energies, 2 runs (12 atoms, 243 k-points): 14 s (bands at 142 k-points) and 25 s (bands at 451 k-points) on 16 vCPUs.", "r²SCAN single point with band energies, 2 runs (12 atoms, 243 k-points): 22 s (bands at 19 k-points) and 28 s (bands at 44 k-points) on 4 vCPUs (Intel Xeon).", "r²SCAN single point with density of states (12 atoms, 96 k-points, 768-point k-mesh for the density of states): 16 s on 16 vCPUs (Intel Xeon).", "r²SCAN+SOC single point with density of states (12 atoms, 96 k-points, 768-point k-mesh for the density of states): 2.2 min on 16 vCPUs (Intel Xeon).", "r²SCAN+SOC single point with band energies (12 atoms, 96 k-points, bands at 11 k-points): 10 s on 16 vCPUs (Intel Xeon).", "Together these used 91 vCPU-minutes."]}}